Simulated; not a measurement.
{"formula": "CdPaPuO6", "space_group": "P4_2nm", "property": "refractive index and optical absorption", "method": {"name": "r²SCAN by independent particles, moved to HSE06's gap, without excitons, local fields, phonons or spin–orbit coupling", "program": "dft", "known_error": "We have no test on magnets, and in our tests on 54 other crystals with direct gaps over 1.2 eV, it missed the refractive index measured below the gap by 3% on average."}, "notes": ["Spin–orbit coupling, which is left out, splits a partly filled f shell, and may change the gap and this spectrum markedly.", "The onsets share the error of HSE06's gap. We have no test on such magnets, and in our tests on four magnetic dioxides of actinides HSE06 missed the measured gap by 0.3 eV on average.", "The remaining notes are on the crystal's structure and ground state.", "Few compounds of Pa have been made, so a missing competing phase is likelier than usual.", "A partly filled 5f shell has several states in r²SCAN, and a calculation can end in one that is up to 0.1 eV per atom above the lowest, with another gap and another ranking of the magnetic orders.", "r²SCAN puts the filled 5f levels of plutonium too high and the empty ones too low, so the real gap may be much wider than r²SCAN's, as it was by 1.5 to 2 eV in our tests of three dioxides.", "r²SCAN can choose the wrong magnetic order, or give one to a crystal that really has none."], "caution": "Some of these results are doubtful; see the notes after them.", "structure": {"cell": {"a": 5.067, "c": 10.416}, "sites": [["Cd", "2a", 0, 0, 0], ["Pa", "2a", 0, 0, 0.3322], ["Pu", "2a", 0, 0, 0.6676], ["O", "4c", 0.1802, 0.1802, 0.5024], ["O", "4c", 0.1986, 0.1986, 0.8231], ["O", "4c", 0.2034, 0.2034, 0.1752]], "relaxed_in": "r²SCAN", "starting_structure": "a calculated one from the Alexandria database"}, "values": {"refractive_index_at_long_wavelengths": 2.13, "electronic_permittivity": 4.53, "refractive_index_at_589_nm": 2.19, "refractive_index_at_589_nm_by_polarisation": {"across c": 2.17, "along c": 2.25}, "birefringence_at_long_wavelengths": 0.081, "birefringence_at_589_nm": 0.082, "abbe_number": 22, "onset_of_direct_absorption_at_1_per_μm_eV": 3.17, "onset_above_band_gap_eV": 0.19, "onset_of_direct_absorption_at_10_per_μm_eV": 4.46, "direct_absorption_at_589_nm_per_μm": 0, "efficiency_of_an_ideal_solar_cell_0.5_μm_thick_by_direct_absorption_percent": 2.6}, "ground_state": {"method": "r²SCAN", "program": "dft", "energy_above_hull_meV_per_atom": 66, "magnetic_order": "antiferromagnetic", "kind_of_order_is_decided_in_this_method": false}, "notes_on_the_results": {"notes": ["Every transition is moved up by 1.67 eV, which makes the least direct gap 3.01 eV, as in HSE06. The band gap in HSE06 is 2.99 eV, and without phonons nothing is absorbed between the two.", "The transition across r²SCAN's least direct gap is forbidden or nearly so: its Kane energy 2|p|²/m is under 0.01 eV. No transition at that point up to 3.0 eV higher has a mean Kane energy of 1 eV.", "Some polarisation reaches 1 per μm at 3.10 eV, and at 3.42 eV all of them do, a spread of 0.32 eV. By axis, it is first reached at 3.13 eV across c and 3.36 eV along c. In between, the strongest absorption falls back to 0.56 per μm, at 3.34 eV.", "Up to 10 eV, the mean ε₂, smoothed by 0.1 eV, has peaks of 4.4 at 5.6 eV, 4.8 at 6.7 eV and 4.4 at 8.8 eV.", "Sunlight (AM1.5G) offers 1.9 mA/cm² above the band gap of 2.99 eV, of which a film 500 nm thick on a mirror, with no reflection at its front, absorbs 1.1. With only the radiative loss of a perfect absorber with that gap, a film's efficiency would be 2.6%. That is as uncertain as the absorption near the edge.", "The shift exceeds the gap that it corrects, so the strength of the absorption near the edge is uncertain. Where that absorption is strong, the index is uncertain too, even at long wavelengths. In a magnet one shift for all transitions is crude, and those within an ion's own shell, which colour many such crystals, are missing. With Pa and Pu, spin–orbit coupling could lower the edge by anything from almost nothing to about 1.2 eV, and no value from this spectrum is corrected for that. If p, d or f levels of Pa and Pu form a band edge, spin–orbit coupling mixes them, which can brighten a weak or forbidden transition, though not one that parity forbids, and can shrink the spread between polarisations. r²SCAN misplaces the f levels of Pa and Pu, so the transitions from or to them are unreliable.", "The order of its spins splits polarisations that the given structure makes alike, so the spread of the onsets is unsure, and the birefringence may owe something to that order.", "The remaining notes are on the crystal's structure and ground state.", "The ground state's moments on plutonium are the spins alone, without the orbital moments that spin–orbit coupling brings. The real moments on plutonium, and their order, may be quite different, or they may vanish.", "Its orders lie further apart than couplings of spins could put them, mostly by their fillings of the 5f orbitals, so the order is in doubt."]}, "run_times": {"this_property": ["HSE06 single point with band energies, with its SCF unconverged, 2 runs (36 atoms, 12 k-points, bands at 4 k-points, spin-polarised): 2.8 to 5.1 min each on 16 vCPUs (AMD EPYC).", "PBEsol+U single point, 2 runs (36 atoms, 4 k-points, spin-polarised): 33 to 42 s each on 4 vCPUs (AMD EPYC).", "PBEsol+U search for the lowest filling of the orbitals (36 atoms, 4 k-points, spin-polarised, light settings): 3.8 min on 4 vCPUs (AMD EPYC).", "HSE06 single point with band energies (36 atoms, 12 k-points, bands at 4 k-points, spin-polarised): 15 min on 16 vCPUs (AMD EPYC).", "r²SCAN single point with independent-particle optics (36 atoms, 72 k-points, 208 empty bands, k·p interpolation between the k-points, spin-polarised): 44 min on 32 vCPUs (Intel Xeon).", "r²SCAN single point with independent-particle optics (36 atoms, 72 k-points, 1 k-point for the optics, 143 empty bands, spin-polarised): 5.2 min on 16 vCPUs (AMD EPYC).", "Together these used 31 vCPU-hours."]}}